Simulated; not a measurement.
{"formula": "In7GaP8", "space_group": "F-43m", "property": "infrared spectrum", "method": {"name": "r²SCAN+rVV10, from the harmonic vibrations at Γ and the Born charges, with the response to a field in r²SCAN", "program": "dft", "known_error": "In our tests of r²SCAN on 200 measured infrared and Raman lines of 41 crystals, half of the frequencies were within 1.6% and nine in ten within 7%, soft ones worst, but no intensity was compared with a measurement."}, "notes": ["By symmetry, the optical modes are 3A1 + 3E, seen in Raman spectra alone; 8T2, seen in both Raman and infrared spectra; and 4T1, seen in neither.", "Only a few kinds of bond are examined in naming a mode's motion, so it may also stretch others.", "The lines are at their harmonic, transverse frequencies. Stability away from Γ wasn't calculated. Intensities are areas, averaged over directions and for a mole of the formula as it's written. A relative one has the largest as 100, and is null where symmetry forbids the line. Only the main shares of the kinetic energy are given."], "caution": "The crystal's structure or ground state is in some doubt; see the notes after the results.", "values": {"infrared_active_lines": 8, "strongest_line_cm-1": 305, "its_intensity_km_per_mol": 5655, "total_intensity_km_per_mol": 6210, "highest_polar_longitudinal_frequency_cm-1": 350, "lines": [{"frequency_cm-1": 54, "symmetry": "T1", "relative_intensity": null, "raman_active": false, "kinetic_energy": "In 83%, P 17%"}, {"frequency_cm-1": 54, "symmetry": "E", "relative_intensity": null, "raman_active": true, "kinetic_energy": "In 83%, P 17%"}, {"frequency_cm-1": 55, "symmetry": "T2", "relative_intensity": 0, "raman_active": true, "kinetic_energy": "In 76%, P 18%"}, {"frequency_cm-1": 68, "symmetry": "T1", "relative_intensity": null, "raman_active": false, "kinetic_energy": "In 86%"}, {"frequency_cm-1": 77, "symmetry": "T2", "relative_intensity": 0, "raman_active": true, "kinetic_energy": "In 56%, Ga 29%, P 16%"}, {"frequency_cm-1": 166, "symmetry": "A1", "relative_intensity": null, "raman_active": true, "kinetic_energy": "In 98%"}, {"frequency_cm-1": 175, "symmetry": "T2", "relative_intensity": 0, "raman_active": true, "kinetic_energy": "In 89%"}, {"frequency_cm-1": 191, "symmetry": "T2", "relative_intensity": 0, "raman_active": true, "kinetic_energy": "In 66%, Ga 32%"}, {"frequency_cm-1": 305, "symmetry": "T2", "relative_intensity": 100, "raman_active": true, "kinetic_energy": "P 76%, In 15%", "motion": "stretches In–P"}, {"frequency_cm-1": 309, "symmetry": "T1", "relative_intensity": null, "raman_active": false, "kinetic_energy": "P 84%, In 16%", "motion": "stretches In–P"}, {"frequency_cm-1": 309, "symmetry": "E", "relative_intensity": null, "raman_active": true, "kinetic_energy": "P 85%, In 15%", "motion": "stretches In–P"}, {"frequency_cm-1": 310, "symmetry": "T2", "relative_intensity": 2, "raman_active": true, "kinetic_energy": "P 83%", "motion": "stretches Ga–P and In–P"}, {"frequency_cm-1": 323, "symmetry": "T2", "relative_intensity": 7, "raman_active": true, "kinetic_energy": "P 85%", "motion": "stretches In–P"}, {"frequency_cm-1": 323, "symmetry": "A1", "relative_intensity": null, "raman_active": true, "kinetic_energy": "P 100%", "motion": "stretches Ga–P"}, {"frequency_cm-1": 328, "symmetry": "T1", "relative_intensity": null, "raman_active": false, "kinetic_energy": "P 85%", "motion": "stretches In–P"}, {"frequency_cm-1": 335, "symmetry": "E", "relative_intensity": null, "raman_active": true, "kinetic_energy": "P 98%", "motion": "stretches In–P"}, {"frequency_cm-1": 342, "symmetry": "T2", "relative_intensity": 0, "raman_active": true, "kinetic_energy": "P 96%", "motion": "stretches In–P"}, {"frequency_cm-1": 343, "symmetry": "A1", "relative_intensity": null, "raman_active": true, "kinetic_energy": "P 99%", "motion": "stretches In–P"}]}, "structure": {"cell": {"a": 11.661}, "sites": [["In", "4a", 0, 0, 0], ["In", "24g", 0.0004, 0.25, 0.25], ["Ga", "4b", 0.5, 0.5, 0.5], ["P", "16e", 0.3804, 0.3804, 0.3804], ["P", "16e", 0.875, 0.875, 0.875]], "relaxed_in": "r²SCAN+rVV10", "starting_structure": "an ordered model of a disordered alloy, made by putting other elements into a structure from the Materials Project or the Crystallography Open Database and relaxing it with the learned potential PET-OMat"}, "ground_state": {"method": "r²SCAN+rVV10", "program": "dft", "energy_above_hull_meV_per_atom": 14, "magnetic_order": "none"}, "notes_on_the_results": {"notes": ["The Born charges, as means over directions and each element's atoms, are 2.54 for In, 2.42 for Ga and −2.52 for P. A flat surface's strongest phonon polariton, at which the permittivity is −1, lies at 347 cm⁻¹.", "The remaining notes are on the crystal's structure and ground state.", "At its size, the gap in r²SCAN+rVV10 is typically 20 to 40% too narrow, by our tests, and can be under half the real one."]}, "run_times": {"this_property": ["r²SCAN+rVV10 finite-difference Γ-point phonons with their ground state (16 atoms, 4×4×4 k-mesh): 44 s on 16 vCPUs (AMD EPYC).", "r²SCAN DFPT permittivity and Born charges with their ground state (16 atoms, 4×4×4 k-mesh, 6×6×6 k-mesh for the density and further k-points of its own for the field's response): 37 s on 16 vCPUs (AMD EPYC).", "Together these used 22 vCPU-minutes."]}}